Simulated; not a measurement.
{"formula": "GdTa7O19", "space_group": "P-6c2", "property": "phonon spectrum", "method": {"name": "harmonic phonons by finite displacements in r²SCAN", "program": "The DFT code for the forces and phonopy 4.13 for the dynamical matrices, with our own scripts for the force constants, their interpolation and the sums", "known_error": "In our tests of r²SCAN on magnetic insulators, mostly with a U, the highest optical frequency at Γ, without any longitudinal shift, was typically 1% from the measured one and at worst 35% (17 crystals), and the entropy, which lacks the spins' part, up to 22% too low (4). Those tests had phonopy's usual interpolation, and not this one, which hasn't been tested against measurement. It's least sure for the softest sound waves, which it can make too stiff or too soft, and so for the displacements, above all in layers, chains or molecules."}, "notes": ["The force constants are from frozen waves at 4 distinct wavevectors, on a superlattice that is at least 12 Å across.", "The LO–TO splitting is from Born charges and ε∞ found by perturbation theory with PBEsol, on the crystal as relaxed in PBEsol, so the longitudinal modes and the highest frequency are less sure than the rest.", "The sums over the modes are given whether or not the crystal survives to each temperature, and leave out anharmonicity, thermal expansion and the spins' part.", "An instability between the calculated wavevectors could be missed, as could a weak one to a uniform strain.", "The Debye temperature is that of a Debye spectrum with the same mean frequency, and can lie far from the usual one, which rests on the sound waves.", "The values leave out spin–orbit coupling.", "The remaining notes are on the crystal's structure and ground state.", "In a wide-gap oxide of Ti, V, Nb, Ta, Mo or W, the gap in r²SCAN is typically 0 to 15% below the measured edge of absorption, by our tests.", "With spin–orbit coupling a gap in r²SCAN is usually too narrow, so it needn't be nearer the real one than the gap without.", "r²SCAN can choose the wrong magnetic order, or give one to a crystal that really has none."], "caution": "The crystal's structure or ground state is in some doubt; see the notes after the results.", "structure": {"cell": {"a": 6.219, "c": 19.933}, "sites": [["Gd", "2a", 0, 0, 0], ["Ta", "2c", "1/3", "2/3", 0], ["Ta", "12l", 0.0268, 0.3338, 0.1559], ["O", "4g", 0, 0, 0.1315], ["O", "4h", "1/3", "2/3", 0.1669], ["O", "6k", 0.044, 0.2899, 0.25], ["O", "12l", 0.0969, 0.3809, 0.0563], ["O", "12l", 0.4205, 0.0871, 0.6534]], "relaxed_in": "r²SCAN", "starting_structure": "a calculated one from the Materials Project"}, "values": {"has_imaginary_modes": false, "highest_frequency_cm-1": 992, "optical_frequencies_at_gamma_cm-1": [42, 42, 48, 48, 56, 56, 76, 80, 80, 80, 90, 90, 91, 91, 95, 125, 132, 132, 147, 147, 156, 156, 158, 158, 158, 162, 162, 163, 163, 163, 164, 168, 168, 170, 177, 177, 178, 178, 187, 187, 189, 192, 201, 201, 211, 217, 218, 219, 219, 220, 220, 220, 225, 233, 235, 241, 243, 243, 243, 259, 259, 269, 269, 271, 278, 278, 291, 291, 291, 298, 298, 310, 310, 311, 313, 314, 314, 319, 325, 325, 327, 336, 340, 340, 345, 345, 349, 352, 352, 353, 359, 359, 380, 381, 381, 393, 393, 399, 399, 409, 409, 413, 418, 426, 428, 437, 468, 469, 469, 470, 470, 478, 488, 488, 488, 498, 498, 502, 502, 530, 536, 536, 566, 566, 571, 574, 585, 585, 625, 625, 628, 630, 634, 636, 655, 655, 656, 656, 678, 678, 684, 684, 703, 703, 710, 710, 764, 854, 854, 882, 882, 884, 884, 921, 921, 923, 923, 937, 991], "frequencies_at_zone_boundary_cm-1": {"A": [25, 25, 25, 25, 55, 55, 55, 55, 55, 55, 81, 81, 82, 82, 82, 82, 110, 110, 110, 110, 145, 145, 158, 158, 158, 158, 158, 158, 161, 161, 161, 161, 166, 166, 172, 172, 172, 172, 183, 183, 183, 183, 190, 190, 206, 206, 206, 206, 206, 206, 220, 220, 223, 223, 235, 235, 235, 235, 235, 235, 242, 242, 264, 264, 264, 264, 284, 284, 284, 284, 299, 299, 304, 304, 304, 304, 316, 316, 320, 320, 320, 320, 330, 330, 343, 343, 343, 343, 351, 351, 355, 355, 355, 355, 388, 388, 388, 388, 393, 393, 405, 405, 405, 405, 416, 416, 432, 432, 465, 465, 472, 472, 478, 478, 478, 478, 483, 483, 500, 500, 500, 500, 545, 545, 545, 545, 572, 572, 611, 611, 611, 611, 629, 629, 635, 635, 656, 656, 656, 656, 680, 680, 680, 680, 707, 707, 707, 707, 764, 764, 854, 854, 883, 883, 883, 883, 922, 922, 922, 922, 991, 991], "M": [37, 43, 49, 56, 61, 67, 70, 80, 80, 84, 86, 86, 90, 90, 91, 93, 111, 120, 120, 122, 123, 124, 124, 126, 128, 139, 141, 147, 159, 162, 162, 162, 164, 165, 166, 174, 180, 180, 182, 187, 187, 191, 193, 201, 203, 207, 210, 216, 219, 222, 223, 226, 231, 231, 234, 234, 239, 240, 244, 251, 253, 254, 261, 262, 263, 266, 272, 279, 279, 282, 286, 288, 288, 291, 293, 299, 299, 302, 305, 311, 311, 311, 318, 319, 326, 330, 332, 332, 333, 342, 351, 360, 361, 370, 371, 374, 380, 388, 392, 396, 402, 404, 412, 412, 424, 425, 432, 445, 452, 452, 458, 466, 472, 485, 491, 492, 501, 520, 524, 530, 534, 554, 557, 566, 574, 575, 584, 586, 606, 608, 614, 615, 621, 631, 647, 653, 655, 656, 668, 668, 674, 676, 703, 707, 723, 724, 731, 731, 770, 778, 826, 828, 850, 859, 879, 880, 886, 894, 910, 912, 937, 945], "L": [41, 41, 52, 52, 70, 70, 75, 75, 81, 81, 89, 89, 90, 90, 96, 96, 104, 104, 115, 115, 124, 124, 126, 126, 136, 136, 153, 153, 158, 158, 163, 163, 164, 164, 170, 170, 177, 177, 185, 185, 188, 188, 200, 200, 202, 202, 216, 216, 224, 224, 226, 226, 232, 232, 234, 234, 235, 235, 248, 248, 253, 253, 260, 260, 270, 270, 273, 273, 280, 280, 287, 287, 290, 290, 296, 296, 298, 298, 311, 311, 314, 314, 317, 317, 322, 322, 330, 330, 339, 339, 358, 358, 369, 369, 375, 375, 377, 377, 401, 401, 402, 402, 411, 411, 418, 418, 444, 444, 450, 450, 459, 459, 486, 486, 490, 490, 506, 506, 530, 530, 539, 539, 563, 563, 568, 568, 594, 594, 606, 606, 614, 614, 626, 626, 650, 650, 655, 655, 670, 670, 674, 674, 705, 705, 723, 723, 731, 731, 774, 774, 827, 827, 854, 854, 880, 880, 890, 890, 911, 911, 941, 941]}, "dispersion_cm-1": {"(ζ, 0, 0)": {"ζ = 0": [0, 0, 0, 42, 42, 48, 48, 56, 56, 76, 80, 80, 81, 90, 91, 91, 91, 95, 125, 132, 132, 147, "…", 904, 921, 921, 923, 923, 937, 991], "ζ = 1/4*": [43, 47, 56, 56, 63, 66, 67, 68, 77, 78, 83, 86, 87, 92, 92, "…", 900, 918, 920, 940, 956], "ζ = 1/2": [37, 43, 49, 56, 61, 67, 70, 80, 80, 84, 86, 86, 90, 90, 91, 93, "…", 894, 910, 912, 937, 945]}, "(ζ, ζ, 0)": {"ζ = 0": [0, 0, 0, 42, 42, 48, 48, 56, 56, 76, 80, 80, 81, 90, 91, 91, 91, 95, 125, 132, 132, 147, "…", 904, 921, 921, 923, 923, 937, 991], "ζ = 1/3*": [35, 42, 47, 48, 51, 52, 60, 63, 68, 71, 75, 78, 84, 88, 90, "…", 878, 917, 920, 928, 935], "ζ = 1/2": [37, 43, 49, 56, 61, 67, 70, 80, 80, 84, 86, 86, 90, 90, 91, 93, "…", 894, 910, 912, 937, 945]}, "(0, 0, ζ)": {"ζ = 0": [0, 0, 0, 42, 42, 48, 48, 56, 56, 76, 80, 80, 81, 90, 90, 91, 91, 95, 125, 132, 132, 147, 147, 156, 158, 158, "…", 884, 884, 921, 921, 923, 923, 984, 991], "ζ = 1/4*": [13, 13, 28, 35, 35, 52, 52, 56, 56, 73, 80, 80, 81, 85, 85, 86, 99, 99, 124, 124, 133, 153, 153, 153, "…", 883, 883, 922, 922, 923, 923, 987, 992], "ζ = 1/2": [25, 25, 25, 25, 55, 55, 55, 55, 55, 55, 81, 81, 82, 82, 82, 82, 110, 110, 110, 110, 145, 145, 158, 158, 158, 158, 158, 158, 161, 161, 161, 161, 166, 166, 172, 172, 172, 172, 183, 183, 183, 183, 190, 190, 206, 206, 206, 206, "…", 764, 764, 854, 854, 883, 883, 883, 883, 922, 922, 922, 922, 991, 991]}}, "density_of_states": {"bin_width_cm-1": 50, "percent_of_modes": [1, 9, 7, 10, 11, 9, 9, 6, 5, 5, 4, 4, 4, 5, 3, 1, 1, 3, 3, 0]}, "mean_frequency_cm-1": 376, "mean_frequency_by_element_cm-1": {"Gd": 113, "Ta": 181, "O": 462}, "debye_temperature_of_the_mean_frequency_K": 721, "widest_gap_cm-1": 35, "branch_groups": [{"branches": 150, "range_cm-1": [0, 781], "kinetic_energy_percent": {"O": 68, "Ta": 28}}, {"branches": 12, "range_cm-1": [816, 992], "kinetic_energy_percent": {"O": 98}}], "zero_point_energy_meV_per_atom": 69.9, "vibrational_free_energy_meV_per_atom": {"50 K": 70, "100 K": 68, "200 K": 58, "298 K": 42, "600 K": -45, "1000 K": -214}, "vibrational_entropy_J_per_K_mol_atoms": {"50 K": 1.6, "100 K": 5.2, "200 K": 13.0, "298 K": 19.7, "600 K": 34.4, "1000 K": 46.5}, "isochoric_heat_capacity_J_per_K_mol_atoms": {"50 K": 3.1, "100 K": 7.9, "200 K": 14.8, "298 K": 18.6, "600 K": 22.9, "1000 K": 24.1}, "isochoric_specific_heat_at_298_K_J_per_g_K": 0.291, "mean_on_site_force_constant_N_per_m": {"Gd": 152, "Ta": 492, "O": 247}, "rms_displacement_along_one_axis_at_298_K_Å": {"Gd": 0.075, "Ta": 0.063, "O": 0.082}, "rms_displacement_along_one_axis_at_0_K_Å": {"Gd": 0.033, "Ta": 0.027, "O": 0.055}, "rms_displacement_by_axis_at_298_K_Å": {"Gd": {"c": 0.083, "perpendicular to c": 0.071}, "Ta": {"c": 0.056, "perpendicular to c": 0.066}, "O": {"c": 0.081, "perpendicular to c": 0.083}}}, "ground_state": {"method": "r²SCAN", "program": "dft", "energy_above_hull_meV_per_atom": 0, "magnetic_order": "ferromagnetic", "kind_of_order_is_decided_in_this_method": false}, "notes_on_the_results": {"notes": ["For the interpolation, each force constant, apart from the dipoles' part, which is summed by Ewald's method, is shared among its pair's periodic images, with weights that fall as the seventh power of their distance, and the shares are then adjusted to meet Born and Huang's conditions of rotational invariance and zero stress. That leaves the modes at the superlattice's own wavevectors as they were calculated.", "The optical frequencies at Γ are without the shift of the longitudinal modes, which takes none above the highest.", "The zone's boundary is listed only where a wave doubles the cell. The softest mode there has 76% of its kinetic energy on Ta and 16% on O, and moves the atoms mostly perpendicular to c.", "The forces are those of its calculated ferromagnetic order at 0 K.", "The dispersion's lines are in the reciprocal axes of the conventional cell, and run from Γ up to the wave that doubles the primitive cell. A point with * is interpolated, which is least sure for the lowest branches, and can make a real mode imaginary, or an imaginary one real. At ζ = 0 the longitudinal modes have their shift for that direction. Only the lowest and the highest modes are listed, and … stands for the rest.", "The remaining notes are on the crystal's structure and ground state.", "The magnetic order is undecided, since the lowest states are too close to rank with confidence.", "The ground state's band edges weren't searched for again with spin–orbit coupling, so its gap with that may be too wide."]}, "run_times": {"this_property": ["r²SCAN single point, 129 runs (spin-polarised): from 54 s (54 atoms, 32 k-points) to 4.9 min (108 atoms, 16 k-points) on 16 vCPUs (AMD EPYC), summing to 6.9 h.", "PBEsol single point, 2 runs (54 atoms, spin-polarised): 58 s (32 k-points) and 3.6 min (72 k-points) on 4 vCPUs (Intel Xeon).", "PBEsol relaxation (54 atoms, 32 k-points, spin-polarised, 5 steps): 2.6 min on 4 vCPUs (Intel Xeon Platinum 8375C).", "PBEsol single point with band energies, 2 runs (54 atoms, 72 k-points, spin-polarised): 2.9 min (bands at 15 k-points) and 7.5 min (bands at 41 k-points) on 4 vCPUs (Intel Xeon).", "PBEsol single point with band energies (54 atoms, 72 k-points, bands at 17 k-points, spin-polarised): 51 s on 16 vCPUs (AMD EPYC).", "PBEsol DFPT permittivity and Born charges with their ground state (54 atoms, 50 k-points, spin-polarised): 3.9 min on one H100 GPU.", "phonopy, phonon spectrum and thermal properties from given force constants (54 atoms): 11 s on 4 vCPUs (AMD EPYC).", "phonopy, phonon spectrum and thermal properties from given force constants (54 atoms): 3.2 min on 1 vCPU (Intel Xeon).", "phonopy, phonon density of states from given force constants (54 atoms): 39 s on 1 vCPU (Intel Xeon).", "phonopy, phonon dispersion from given force constants (54 atoms): 6 s on 1 vCPU (Intel Xeon).", "Together these used 111 vCPU-hours and 3.9 min of an H100."]}}